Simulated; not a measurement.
{"formula": "IrAs3", "space_group": "Im-3", "property": "the elastic constants, and the bulk, shear and Young's moduli, in a hybrid", "method": {"name": "small strains in a hybrid, starting from the crystal as relaxed in PBE0", "program": "dft", "run_in": "PBE0", "as_run": ["The DFT code strained the relaxed crystal in PBE0. Its stresses are corrected for a coarse k-mesh by runs of r²SCAN."], "in_general": "The crystal is strained slightly along each independent direction, in the hybrid that relaxed it and its own magnetic order. Each cell's atoms are relaxed on a coarse k-mesh, and r²SCAN's change of stress on a fine one corrects for that, except in a magnetic or correlated insulator, or where a strain nearly closes r²SCAN's gap. The moduli are Hill's means at 0 K. The DFT code relaxes the crystal and each strained cell's atoms, and gives the stresses. Our own scripts combine them and fit the constants.", "caveats": ["Those differ slightly, which adds to the error of any difference between the runs, and can by itself fail a check."]}, "notes": ["The DFT code strained the relaxed crystal in PBE0. Its stresses are corrected for a coarse k-mesh by runs of r²SCAN."], "structure": {"cell": {"a": 8.475}, "sites": [["Ir", "8c", 0.25, 0.25, 0.25], ["As", "24g", 0, 0.1449, 0.3488]], "relaxed_in": "PBE0", "starting_structure": "a measured one from the Crystallography Open Database"}, "values": {"bulk_modulus_in_GPa": 153, "shear_modulus_in_GPa": 103, "Young's_modulus_in_GPa": 252}, "notes_on_the_results": {"notes": ["Elastic constants in GPa (atoms relaxed under strains of about 1%): C₁₁ = 300, C₁₂ = 79.3, C₄₄ = 97.7.", "A polycrystal, by Hill's mean: bulk modulus 153 GPa, shear modulus 103 GPa, Young's modulus 252 GPa, Poisson's ratio 0.23.", "Held at the hybrid's lattice and not its own, and with its atoms relaxed, r²SCAN gives a bulk modulus of 153 GPa and a shear modulus of 99.4 GPa."]}, "run_times": {"this_calculation": ["r²SCAN relaxation in a fixed cell for the elastic constants, 3 runs (16 atoms, 8×8×8 k-mesh): from 21 s (3 steps) to 97 s (4 steps) on 16 vCPUs (AMD EPYC), summing to 3.4 min.", "PBE0 relaxation in a fixed cell for the elastic constants, 2 runs (16 atoms, 2×2×2 k-mesh, 4 steps): 13 to 14 s each on 16 vCPUs (AMD EPYC).", "r²SCAN single point for the elastic constants, 2 runs (16 atoms, 2×2×2 k-mesh): 12 s each on 4 vCPUs (Intel Xeon).", "r²SCAN single point for the elastic constants, 2 runs (16 atoms, 8×8×8 k-mesh): 27 to 42 s each on 16 vCPUs.", "Together these used 82 vCPU-minutes."]}}